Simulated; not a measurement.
{"series": "The ions of HfCl₃₋ₙIₙ, in the gas", "what_changes": "the number of Cl ligands that I replaces, n", "about": "These values are gathered from the members' own records, and the series may have further members that aren't given here. A pair of members is compared in the methods that have both. The methods disagree on it if two put it in opposite orders, each by more than any stated margin, and it's otherwise too close to tell if one is within that margin. Signs are counted likewise. A percentage is null where the mean size is within the margin. Agreement between methods doesn't show that they're right.", "quantities": [{"quantity": "the vertical ionisation energy, in eV", "methods_and_checks": ["Single points in PySCF, in a triple-zeta basis with diffuse functions (quadruple zeta for CCSD(T)), on ωB97X-D3(BJ) structures, with a shared spin–orbit shift and, unless the value is vertical, zero-point energy. A member may never have been made. The check that follows covers only the members that are marked as within it. On 24 measured vertical ionisation energies of transition metals' compounds (d⁰ and d¹⁰ halides and oxides, metallocenes and two carbonyls), ωB97M-V is off by a mean of 0.22 eV (2.3%), which passes the limit of 5% that was set beforehand, as do its trends."], "members": [{"member": "HfCl3", "ωB97M-V": 8.03, "PBE0-D3(BJ)": 8.06, "r²SCAN-D4": 8.1, "B2GP-PLYP-D3(BJ)": 8.01, "CCSD(T)": 8.01}, {"member": "HfCl2I", "ωB97M-V": 7.84, "PBE0-D3(BJ)": 7.81, "r²SCAN-D4": 7.85, "B2GP-PLYP-D3(BJ)": 7.73, "CCSD(T)": 7.75}, {"member": "HfI3", "ωB97M-V": 7.49, "PBE0-D3(BJ)": 7.38, "r²SCAN-D4": 7.42, "B2GP-PLYP-D3(BJ)": 7.26, "CCSD(T)": 7.31}], "agreement": {"margin": 0.05, "all methods": {"on_each_member's_sign": {"agree": 3, "disagree": 0}, "on_each_pair's_order": {"agree": 3, "disagree": 0}}, "PBE0-D3(BJ) against ωB97M-V": {"on_each_member's_sign": {"agree": 3, "disagree": 0}, "on_each_pair's_order": {"agree": 3, "disagree": 0}, "mean_difference": -0.0367, "mean_absolute_difference_as_percent_of_the_mean_size": 0.7, "mean_absolute_difference_in_changes_between_members_as_percent_of_their_mean_size": 25.9}, "r²SCAN-D4 against ωB97M-V": {"on_each_member's_sign": {"agree": 3, "disagree": 0}, "on_each_pair's_order": {"agree": 3, "disagree": 0}, "mean_difference": 0.00333, "mean_absolute_difference_as_percent_of_the_mean_size": 0.6, "mean_absolute_difference_in_changes_between_members_as_percent_of_their_mean_size": 25.9}, "B2GP-PLYP-D3(BJ) against ωB97M-V": {"on_each_member's_sign": {"agree": 3, "disagree": 0}, "on_each_pair's_order": {"agree": 3, "disagree": 0}, "mean_difference": -0.12, "mean_absolute_difference_as_percent_of_the_mean_size": 1.5, "mean_absolute_difference_in_changes_between_members_as_percent_of_their_mean_size": 38.9}, "CCSD(T) against ωB97M-V": {"on_each_member's_sign": {"agree": 3, "disagree": 0}, "on_each_pair's_order": {"agree": 3, "disagree": 0}, "mean_difference": -0.0967, "mean_absolute_difference_as_percent_of_the_mean_size": 1.2, "mean_absolute_difference_in_changes_between_members_as_percent_of_their_mean_size": 29.6}}}, {"quantity": "the adiabatic ionisation energy, in eV", "methods_and_checks": ["Single points in PySCF, in a triple-zeta basis with diffuse functions (quadruple zeta for CCSD(T)), on ωB97X-D3(BJ) structures, with a shared spin–orbit shift and, unless the value is vertical, zero-point energy. A member may never have been made. Each ion has the lowest form that any start reached. Other isomers weren't searched for, and may lie lower. The check that follows covers only the members that are marked as within it. On 23 measured adiabatic ionisation energies of transition metals' compounds (small oxides, carbonyls, Cp compounds and three monofluorides), ωB97M-V is off by a mean of 0.22 eV (2.9%), which passes the limit of 5% that was set beforehand, as do its trends."], "members": [{"member": "HfCl3", "ωB97M-V": 7.78, "PBE0-D3(BJ)": 7.75, "r²SCAN-D4": 7.78, "B2GP-PLYP-D3(BJ)": 7.75, "CCSD(T)": 7.8}, {"member": "HfCl2I", "ωB97M-V": 7.64, "PBE0-D3(BJ)": 7.57, "r²SCAN-D4": 7.6, "B2GP-PLYP-D3(BJ)": 7.54, "CCSD(T)": 7.61}, {"member": "HfI3", "ωB97M-V": 7.39, "PBE0-D3(BJ)": 7.25, "r²SCAN-D4": 7.3, "B2GP-PLYP-D3(BJ)": 7.16, "CCSD(T)": 7.27}], "agreement": {"margin": 0.05, "all methods": {"on_each_member's_sign": {"agree": 3, "disagree": 0}, "on_each_pair's_order": {"agree": 3, "disagree": 0}}, "PBE0-D3(BJ) against ωB97M-V": {"on_each_member's_sign": {"agree": 3, "disagree": 0}, "on_each_pair's_order": {"agree": 3, "disagree": 0}, "mean_difference": -0.08, "mean_absolute_difference_as_percent_of_the_mean_size": 1.1, "mean_absolute_difference_in_changes_between_members_as_percent_of_their_mean_size": 28.2}, "r²SCAN-D4 against ωB97M-V": {"on_each_member's_sign": {"agree": 3, "disagree": 0}, "on_each_pair's_order": {"agree": 3, "disagree": 0}, "mean_difference": -0.0433, "mean_absolute_difference_as_percent_of_the_mean_size": 0.6, "mean_absolute_difference_in_changes_between_members_as_percent_of_their_mean_size": 23.1}, "B2GP-PLYP-D3(BJ) against ωB97M-V": {"on_each_member's_sign": {"agree": 3, "disagree": 0}, "on_each_pair's_order": {"agree": 3, "disagree": 0}, "mean_difference": -0.12, "mean_absolute_difference_as_percent_of_the_mean_size": 1.6, "mean_absolute_difference_in_changes_between_members_as_percent_of_their_mean_size": 51.3}, "CCSD(T) against ωB97M-V": {"on_each_member's_sign": {"agree": 3, "disagree": 0}, "on_each_pair's_order": {"agree": 3, "disagree": 0}, "mean_difference": -0.0433, "mean_absolute_difference_as_percent_of_the_mean_size": 0.7, "mean_absolute_difference_in_changes_between_members_as_percent_of_their_mean_size": 35.9}}}, {"quantity": "the adiabatic electron affinity, in eV", "methods_and_checks": ["Single points in PySCF, in a triple-zeta basis with diffuse functions (quadruple zeta for CCSD(T)), on ωB97X-D3(BJ) structures, with a shared spin–orbit shift and, unless the value is vertical, zero-point energy. A member may never have been made. Each ion has the lowest form that any start reached. Other isomers weren't searched for, and may lie lower. The check that follows covers only the members that are marked as within it. On 36 measured adiabatic electron affinities of transition metals' compounds (mostly oxides and carbonyls, with only two halides), ωB97M-V is off by a mean of 0.20 eV (9.8%), which passes the limit of 12% that was set beforehand, as do its trends."], "members": [{"member": "HfCl3", "ωB97M-V": 1.34, "PBE0-D3(BJ)": 1.2, "r²SCAN-D4": 1.1, "B2GP-PLYP-D3(BJ)": 1.33, "CCSD(T)": 1.45}, {"member": "HfCl2I", "ωB97M-V": 1.38, "PBE0-D3(BJ)": 1.23, "r²SCAN-D4": 1.13, "B2GP-PLYP-D3(BJ)": 1.35, "CCSD(T)": 1.48}, {"member": "HfI3", "note": "The triplet of HfI3⁻ lies too close to its singlet to be sure of its spin. In ωB97M-V, HfI3⁻ is a mixture of spins (⟨S²⟩ is 0.46, against 0.00 for a pure singlet), and no energy is corrected for that.", "ωB97M-V": 1.52, "PBE0-D3(BJ)": 1.39, "r²SCAN-D4": 1.4, "B2GP-PLYP-D3(BJ)": 1.32, "CCSD(T)": 1.45}], "agreement": {"margin": 0.05, "all methods": {"on_each_member's_sign": {"agree": 3, "disagree": 0}, "on_each_pair's_order": {"agree": 0, "disagree": 0, "too_close_to_tell": 3}}, "PBE0-D3(BJ) against ωB97M-V": {"on_each_member's_sign": {"agree": 3, "disagree": 0}, "on_each_pair's_order": {"agree": 2, "disagree": 0, "too_close_to_tell": 1}, "mean_difference": -0.14, "mean_absolute_difference_as_percent_of_the_mean_size": 9.9, "mean_absolute_difference_in_changes_between_members_as_percent_of_their_mean_size": 11.1}, "r²SCAN-D4 against ωB97M-V": {"on_each_member's_sign": {"agree": 3, "disagree": 0}, "on_each_pair's_order": {"agree": 2, "disagree": 0, "too_close_to_tell": 1}, "mean_difference": -0.203, "mean_absolute_difference_as_percent_of_the_mean_size": 14.4, "mean_absolute_difference_in_changes_between_members_as_percent_of_their_mean_size": 72.2}, "B2GP-PLYP-D3(BJ) against ωB97M-V": {"on_each_member's_sign": {"agree": 3, "disagree": 0}, "on_each_pair's_order": {"agree": 0, "disagree": 0, "too_close_to_tell": 3}, "mean_difference": -0.08, "mean_absolute_difference_as_percent_of_the_mean_size": 5.7, "mean_absolute_difference_in_changes_between_members_as_percent_of_their_mean_size": 105.6}, "CCSD(T) against ωB97M-V": {"on_each_member's_sign": {"agree": 3, "disagree": 0}, "on_each_pair's_order": {"agree": 0, "disagree": 0, "too_close_to_tell": 3}, "mean_difference": 0.0467, "mean_absolute_difference_as_percent_of_the_mean_size": 6.6, "mean_absolute_difference_in_changes_between_members_as_percent_of_their_mean_size": 100.0}}}, {"quantity": "the peak of the total cross section for ionisation by electrons, in Å²", "methods_and_checks": ["The binary-encounter-Bethe (BEB) model, on PySCF's Hartree–Fock orbitals with its threshold moved to DFT's ionisation energy, or on G₀W₀'s levels from ωB97X-D3(BJ). Both have core potentials beyond Ne. On 1 measured peak cross section of a transition metal's compound, BEB on Hartree–Fock's levels is off by 0.30 Å² (2.0%), but that is too few to judge."], "members": [{"member": "HfCl3", "BEB on Hartree–Fock's levels": 13.0, "BEB on G₀W₀'s levels": 14.5}, {"member": "HfCl2I", "BEB on Hartree–Fock's levels": 15.1, "BEB on G₀W₀'s levels": 16.6}, {"member": "HfI3", "BEB on Hartree–Fock's levels": 19.5, "BEB on G₀W₀'s levels": 21.3}], "agreement": {"BEB on G₀W₀'s levels against BEB on Hartree–Fock's levels": {"on_each_member's_sign": {"agree": 3, "disagree": 0}, "on_each_pair's_order": {"agree": 3, "disagree": 0}, "mean_difference": 1.6, "mean_absolute_difference_as_percent_of_the_mean_size": 10.1, "mean_absolute_difference_in_changes_between_members_as_percent_of_their_mean_size": 4.6}}}, {"quantity": "the mean static electronic polarisability, in Å³", "methods_and_checks": ["ωB97M-V without its VV10 term, in PySCF, with all electrons in x2c-TZVPPall and diffuse functions. The polarisability is the electronic part alone, from the dipole in small static fields. The check that follows covers only the members that are marked as within it. On 16 measured polarisabilities (of hydrides, halides, three metallocenes and OsO4), ωB97M-V is off by a mean of 0.31 Å³ (3.6%), which passes the limit of 6% that was set beforehand, as do its trends."], "members": [{"member": "HfCl3", "ωB97M-V": 12.6}, {"member": "HfCl2I", "ωB97M-V": 15.6}, {"member": "HfI3", "ωB97M-V": 21.9}]}]}